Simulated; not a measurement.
{"series": "Adatoms on Ru(0001) under 1.5% of biaxial tension", "what_changes": "the adatom", "about": "These values are gathered from the members' own records, and the series may have further members that aren't given here. A pair of members is compared in the methods that have both. The methods disagree on it if two put it in opposite orders, each by more than any stated margin, and it's otherwise too close to tell if one is within that margin. Signs are counted likewise. A percentage is null where the mean size is within the margin. Agreement between methods doesn't show that they're right.", "quantities": [{"quantity": "barrier for hopping, in the easiest direction, in eV", "methods_and_checks": ["Plane-wave PAW in the DFT code. Sites and paths were searched on a learned potential that was corrected to each member's first method, and were converged in every semilocal one, while any hybrid's values are single points. A barrier for hopping is the highest saddle on the lowest route that was found from the adatom's lowest site to a copy of it, less that site's energy. On flat faces, mostly of metals, r²SCAN+rVV10's barriers have a median error of 26% against 87 measurements, which misses our mark of 20%. No strained, capped, alloyed or partly covered metal was among them."], "members": [{"member": "Al", "r²SCAN+rVV10": 0.225, "PBEsol": 0.204, "RPBE": 0.193}, {"member": "Ti", "r²SCAN+rVV10": 0.39, "PBEsol": 0.38, "RPBE": 0.354}, {"member": "Mn", "r²SCAN+rVV10": 0.178, "PBEsol": 0.232, "RPBE": 0.174}, {"member": "Co", "r²SCAN+rVV10": 0.235, "PBEsol": 0.352, "RPBE": 0.275}, {"member": "Ni", "r²SCAN+rVV10": 0.305, "PBEsol": 0.331, "RPBE": 0.285}, {"member": "Cu", "note": "Its own record lists a doubt.", "r²SCAN+rVV10": 0.137, "PBEsol": 0.139, "RPBE": 0.108}, {"member": "Mo", "r²SCAN+rVV10": 0.585, "PBEsol": 0.58, "RPBE": 0.547}, {"member": "Ru", "r²SCAN+rVV10": 0.531, "PBEsol": 0.624, "RPBE": 0.578}, {"member": "Ag", "note": "Its own record lists a doubt.", "r²SCAN+rVV10": 0.075, "PBEsol": 0.081, "RPBE": 0.058}, {"member": "Ta", "note": "Its own record lists a doubt.", "r²SCAN+rVV10": 0.54, "PBEsol": 0.526, "RPBE": 0.498}, {"member": "W", "r²SCAN+rVV10": 0.631, "PBEsol": 0.621, "RPBE": 0.594}, {"member": "Ir", "r²SCAN+rVV10": 0.609, "PBEsol": 0.64, "RPBE": 0.591}, {"member": "Pt", "r²SCAN+rVV10": 0.375, "PBEsol": 0.35, "RPBE": 0.297}, {"member": "Au", "note": "Its own record lists a doubt.", "r²SCAN+rVV10": 0.117, "PBEsol": 0.123, "RPBE": 0.093}], "agreement": {"margin": 0.02, "all methods": {"on_each_member's_sign": {"agree": 14, "disagree": 0}, "on_each_pair's_order": {"agree": 79, "disagree": 3, "too_close_to_tell": 9}}, "PBEsol against r²SCAN+rVV10": {"on_each_member's_sign": {"agree": 14, "disagree": 0}, "on_each_pair's_order": {"agree": 79, "disagree": 3, "too_close_to_tell": 9}, "mean_difference": 0.0179, "mean_absolute_difference_as_percent_of_the_mean_size": 8.5, "mean_absolute_difference_in_changes_between_members_as_percent_of_their_mean_size": 19.8}, "RPBE against r²SCAN+rVV10": {"on_each_member's_sign": {"agree": 14, "disagree": 0}, "on_each_pair's_order": {"agree": 80, "disagree": 1, "too_close_to_tell": 10}, "mean_difference": -0.0206, "mean_absolute_difference_as_percent_of_the_mean_size": 9.4, "mean_absolute_difference_in_changes_between_members_as_percent_of_their_mean_size": 14.6}}}, {"quantity": "adsorption energy, in eV", "methods_and_checks": ["Plane-wave PAW in the DFT code. Sites and paths were searched on a learned potential that was corrected to each member's first method, and were converged in every semilocal one, while any hybrid's values are single points. An adsorption energy is from the clean slab and the free atom, and is negative where the atom binds. Against 26 measured adsorption energies of metal atoms, nearly all on metals, r²SCAN+rVV10's median error is 26% (0.53 eV; always guessing the measured median gives 15%), and it binds too strongly in 21. That misses our mark of 10%."], "members": [{"member": "Al", "r²SCAN+rVV10": -4.649, "PBEsol": -4.634, "RPBE": -3.855}, {"member": "Ti", "r²SCAN+rVV10": -5.954, "PBEsol": -6.814, "RPBE": -5.671}, {"member": "Mn", "r²SCAN+rVV10": -3.712, "PBEsol": -4.044, "RPBE": -3.097}, {"member": "Co", "r²SCAN+rVV10": -4.111, "PBEsol": -4.881, "RPBE": -3.614}, {"member": "Ni", "r²SCAN+rVV10": -4.13, "PBEsol": -4.809, "RPBE": -3.661}, {"member": "Cu", "note": "Its own record lists a doubt.", "r²SCAN+rVV10": -3.673, "PBEsol": -3.651, "RPBE": -2.808}, {"member": "Mo", "r²SCAN+rVV10": -5.18, "PBEsol": -6.23, "RPBE": -4.902}, {"member": "Ru", "r²SCAN+rVV10": -5.417, "PBEsol": -6.397, "RPBE": -4.925}, {"member": "Ag", "note": "Its own record lists a doubt.", "r²SCAN+rVV10": -3.03, "PBEsol": -2.975, "RPBE": -2.158}, {"member": "Ta", "note": "Its own record lists a doubt.", "r²SCAN+rVV10": -8.174, "PBEsol": -8.747, "RPBE": -7.316}, {"member": "W", "r²SCAN+rVV10": -6.982, "PBEsol": -7.797, "RPBE": -6.435}, {"member": "Ir", "r²SCAN+rVV10": -6.327, "PBEsol": -7.054, "RPBE": -5.586}, {"member": "Pt", "r²SCAN+rVV10": -5.704, "PBEsol": -5.941, "RPBE": -4.73}, {"member": "Au", "note": "Its own record lists a doubt.", "r²SCAN+rVV10": -3.801, "PBEsol": -3.721, "RPBE": -2.79}], "agreement": {"margin": 0.02, "all methods": {"on_each_member's_sign": {"agree": 14, "disagree": 0}, "on_each_pair's_order": {"agree": 83, "disagree": 7, "too_close_to_tell": 1}}, "PBEsol against r²SCAN+rVV10": {"on_each_member's_sign": {"agree": 14, "disagree": 0}, "on_each_pair's_order": {"agree": 85, "disagree": 5, "too_close_to_tell": 1}, "mean_difference": -0.489, "mean_absolute_difference_as_percent_of_the_mean_size": 10.2, "mean_absolute_difference_in_changes_between_members_as_percent_of_their_mean_size": 28.4}, "RPBE against r²SCAN+rVV10": {"on_each_member's_sign": {"agree": 14, "disagree": 0}, "on_each_pair's_order": {"agree": 85, "disagree": 4, "too_close_to_tell": 2}, "mean_difference": 0.664, "mean_absolute_difference_as_percent_of_the_mean_size": 13.1, "mean_absolute_difference_in_changes_between_members_as_percent_of_their_mean_size": 16.9}}}]}